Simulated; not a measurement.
{"defect": "interstitial H", "place": "3.5 Å into the amorphous SiO₂ from interface 2, GaN(1-100) under SiO₂", "stack": "SiO₂ on GaN(1-100)", "series": ["interstitial H in a stack of SiO₂ on GaN(1-100), by its depth at interface 2, GaN(1-100) under SiO₂"], "model": "The clean cell has 269 atoms and is 12.7 × 10.4 Å in the plane. It repeats 13 Å of GaN and 12 Å of amorphous SiO₂, with no vacuum. In the plane the GaN has r²SCAN's lattice constant (a = 3.184 Å). The film is one small, fully bonded network of about 2.2 g/cm³, which stands in for the glass. Each face has seven Ga–O and seven N–Si bonds to the film. The cell is one of 48 networks that were annealed by switching bonds under a model of springs, with four H atoms on chosen sorts of site. The learned potential PET-MAD relaxed the lowest, and r²SCAN chose among eight for a low energy, a clean gap, a small field in the channel and a usual density. The cell was aged until 47 anneals and pushes with PET-MAD proposed nothing that r²SCAN put 0.01 eV lower. r²SCAN then relaxed its atoms and its period. A real interface has many local structures, and this is only one.", "method": "Plane-wave PAW DFT in our DFT code, with waves that fade out about a cutoff of 510 eV and end at 561, the one k-point (¼, ¼, ¼) and 0.01 eV of Gaussian smearing. The meta-GGA r²SCAN and the screened hybrid HSE06 each relaxed all the atoms, at a fixed lattice. The learned potential PET-MAD, which knows no charge, relaxed 70 starts near this site and proposed 22 forms. Rough neutral single points, and then the relaxed states' orbitals, suggested which charges could be stable with the Fermi level between about -1.2 and 4.8 eV on HSE06's scale below. No charge past ±4 was tried, nor past ±2 in a cell that differs from the clean one only by an O atom or an added H. r²SCAN relaxed the likeliest forms, and some that were built by rule, with the charge +1, 0 or −1. In each charge that it held, it also relaxed any new form among the lowest two that another learned potential found from those forms and 32 or more distortions. That search had two rounds, whose starts and forms are counted together, repeats included. The second had more and other distortions, and handed up to twice as many forms to r²SCAN. HSE06 relaxed the lowest of them and further starts, with the charge +1, 0 or −1. Each charge's lowest state was then solved again, in every functional, with a free spin and a search for lower electronic states. A charge counts only if it stays at the defect. Its periodic images are removed by this study's own solution of Komsa and Pasquarello's model, with a Gaussian charge and a fitted dipole between layers of calculated permittivity, lined up at the far atoms. As a check, HSE06 relaxed each state again in a cell of twice the area, without that search. A layer's band edges are calculated apart, in the same functional on a k-mesh, and lined up by the potential at its inner atoms. They are the bulk material's, and lack a thin layer's confinement, though a monolayer's are those of the lone sheet. A crystal's have r²SCAN's shift from spin–orbit coupling, which nothing else has, and a glass's lie in the tails of its bands. No energy has vibrations or temperature.", "known_errors": "Against 10 measured levels of dangling bonds at Si and SiC under SiO₂, HSE06 was 0.58 eV off on average (28% of the gap). That failed our check, as it did no better between like cases than predicting no change. On Si its +1/0 levels were on average 0.31 eV too low (28%), and its 0/−1 levels 0.13 eV too high (12%). On SiC those of a C adatom over a second-layer C, which may not be the measured centre, were 2.01 eV too high (62%). On the hollow site, which was tried afterwards, its +1/0 level was 0.43 eV too low (13%), and its 0/−1 level 0.92 eV too high (28%). Against 46 measured levels of main-group defects in bulk crystals, placed in the middle of such stacks' channels, HSE06 gave a value for 43, and was 0.13 eV off on average (7% of the gap). That missed our marks, but beat predicting no change between like cases. Against 24 measured levels of transition metals placed likewise, HSE06 was 0.18 eV off on average (13% of the gap). That passed our check. Against 9 measured levels in insulators, which are less surely assigned, HSE06 gave a value for 7, and was 0.54 eV off on average (8% of the insulator's calculated gap), mostly too low. That missed our marks, but beat predicting no change between like cases. Against 36 measured valence offsets at insulators, HSE06 was 0.73 eV off on average (36% of their size), mostly too low. That missed our marks, but beat predicting no change between like cases. HSE06's isotropic hyperfine couplings were a median of 22% from 9 measured ones. That missed our marks, but beat predicting no change between like cases. A 4×4 k-mesh moved r²SCAN's formation energies of seven defects by up to 0.03 eV (about 1%) in a stack on Si that is 12 Å wide, and a Si vacancy's by 0.18 eV (about 5%) in one of 11 Å. The search for forms had one round unless the method says two, and it can miss a lower one, above all in a glass. After one round, a harder search put some charge over 0.1 eV lower in r²SCAN in 18 of 70 random defects, by 0.55 eV on average (19% of those formation energies) and up to 1.3. After two, a third round did so in 8 of 50 others, by 0.47 eV on average (23% of those formation energies) and up to 1.0. A state with fewer than two unpaired electrons had our DFT code's light search for lower electronic states, and its standard one lowered none of 180 such states. In 139 defects, VASP's r²SCAN levels on the same structures differed by 0.02 eV on average (0.8% of the first layer's HSE06 gap).", "notes": ["The defect may have further levels in its own layer's wider gap, since a charge whose orbital lies in the bands of GaN can't be kept on it here.", "In charge +1 it lies 1.5 Å into the amorphous SiO₂ from interface 2, GaN(1-100) under SiO₂.", "At a level outside the gap of GaN, one of the two charges would in time give its carrier to those bands. It stays at the defect here, since this thin cell's gap is wider or its own atoms hold it."], "conventions": "Edges, levels and orbitals count from each functional's own valence edge of GaN, where that layer comes nearest to the defect. A formation energy has the Fermi level there, and exchanges atoms with H₂ molecules. Atoms keep their numbers in the clean stack. The near atoms' places count from the defect's centre, with z across the layers. Each is at its periodic image nearest that, so a bond may cross the cell's edge. An IAO charge is an atom's charge in our DFT code's intrinsic atomic orbitals. A distortion includes any shift of whole layers against each other, which so small a cell can exaggerate.", "band_edges_eV": {"HSE06": {"GaN": {"valence": 0.0, "conduction": 3.21}, "amorphous SiO₂": {"valence": -1.16, "conduction": 6.31}}, "HISS": {"GaN": {"valence": 0.0, "conduction": 4.06}, "amorphous SiO₂": {"valence": -1.4, "conduction": 7.15}}, "TASK": {"GaN": {"valence": 0.0, "conduction": 3.11}, "amorphous SiO₂": {"valence": -0.98, "conduction": 7.51}}, "r²SCAN": {"GaN": {"valence": 0.0, "conduction": 2.36}, "amorphous SiO₂": {"valence": -0.88, "conduction": 5.48}}, "G₀W₀ from HSE06, in the bulk crystal, on HSE06's scale, with no like correction to the defect's levels": {"known_error": "G₀W₀'s edges aren't shown to be better than the hybrids'. It has no vertex terms or vibrations, its gap of Si is 1.41 eV, or 26% over the 1.12 measured at room temperature, and a start from r²SCAN made seven crystals' gaps 6 to 15% narrower.", "GaN": {"valence": -0.8, "conduction": 3.11}}}, "lowest held charges as the Fermi level rises through the gap of GaN": {"HSE06": ["+1", "−1"], "HISS": ["+1", "−1"], "TASK": ["+1", "−1"], "r²SCAN": ["+1", "−1"]}, "charge_transition_levels": [{"charges": "+1/0", "eV": {"HSE06": 4.6, "HISS": 5.0, "TASK": 4.12, "r²SCAN": 3.89}, "against GaN": {"over the conduction edge": ["HSE06", "HISS", "TASK", "r²SCAN"]}, "in_HSE06": {"both_charges_can_be_the_lowest": false, "mass_weighted_distortion_angstrom_root_u": 3.1, "note": "The two charges differ in their bonds, so the distortion and any relaxation energy include that rebonding, which may have a barrier.", "from the edges of GaN, eV": {"over_valence": 4.6, "under_conduction": -1.39}, "from the edges of amorphous SiO₂, eV": {"over_valence": 5.76, "under_conduction": 1.71}, "eV in a cell of twice the area": 4.61}}, {"charges": "+1/−1", "eV": {"HSE06": 3.0, "HISS": 3.42, "TASK": 2.26, "r²SCAN": 2.35}, "against GaN": {"in the gap": ["HSE06", "HISS", "TASK", "r²SCAN"]}, "in_HSE06": {"both_charges_can_be_the_lowest": true, "mass_weighted_distortion_angstrom_root_u": 8.8, "note": "The two charges differ in their bonds, so the distortion and any relaxation energy include that rebonding, which may have a barrier.", "from the edges of GaN, eV": {"over_valence": 3.0, "under_conduction": 0.21}, "from the edges of amorphous SiO₂, eV": {"over_valence": 4.16, "under_conduction": 3.31}, "eV in a cell of twice the area": 3.04}}, {"charges": "0/−1", "eV": {"HSE06": 1.4, "HISS": 1.85, "TASK": 0.39, "r²SCAN": 0.81}, "against GaN": {"in the gap": ["HSE06", "HISS", "TASK", "r²SCAN"]}, "in_HSE06": {"both_charges_can_be_the_lowest": false, "mass_weighted_distortion_angstrom_root_u": 8.6, "note": "The two charges differ in their bonds, so the distortion and any relaxation energy include that rebonding, which may have a barrier.", "from the edges of GaN, eV": {"over_valence": 1.4, "under_conduction": 1.81}, "from the edges of amorphous SiO₂, eV": {"over_valence": 2.56, "under_conduction": 4.91}, "eV in a cell of twice the area": 1.48}}], "U = E(q+1) + E(q−1) − 2E(q), in eV, by q": {"0": {"HSE06": -3.2, "HISS": -3.15, "TASK": -3.73, "r²SCAN": -3.08}}, "charge_states": [{"charge": "+1", "formation_energy_eV": {"HSE06": -2.24, "HISS": -2.67}, "in_HSE06": {"net_spin_moment_mu_B": 0, "atoms": [{"atom": "H270", "bonds_angstrom": {"O206": 0.969}, "iao_charge": 0.44}], "new_bonds_angstrom": {"O206–H270": 0.97}, "largest_move_of_a_host_atom_angstrom": {"within 5 Å": 0.14, "beyond": 0.07}, "included_correction_for_periodic_images_eV": 0.15, "near_atoms_angstrom": {"H270": [-0.28, 1.31, 1.95], "O230": [-1.18, -1.06, 1.97], "O218": [0.36, 0.82, -2.43], "Si195": [0.22, -0.81, 2.66], "O206": [0.22, 0.91, 2.68], "O268": [1.62, -1.29, 2.03], "O205": [-0.66, 2.69, -1.01], "Si173": [1.95, 0.57, -2.31], "O226": [0.52, -2.81, -1.3], "O264": [2.23, -0.97, -1.98], "O267": [2.59, 1.43, -1.08], "Si188": [-0.7, 2.03, -2.49], "O233": [-1.74, -3.14, 0.31], "O247": [-2.15, 1.45, -2.67], "Si186": [-2.73, -0.69, 2.44], "Si198": [-0.88, -3.57, -0.98], "Si179": [1.83, -2.52, -2.23]}}, "change of HSE06's formation energy in a cell of twice the area, eV": -0.01, "higher_forms_without_the_electronic_search": {"r²SCAN": [{"eV_higher": 0.09, "net_spin_moment_mu_B": 0, "new_bonds_angstrom": {"O233–H270": 1.02}}, {"eV_higher": 0.4, "net_spin_moment_mu_B": 0, "new_bonds_angstrom": {"O238–H270": 0.99}}, {"eV_higher": 0.74, "net_spin_moment_mu_B": 0, "new_bonds_angstrom": {"O226–H270": 0.97}}]}}, {"charge": "0", "formation_energy_eV": {"HSE06": 2.36, "HISS": 2.33, "r²SCAN": 2.29}, "in_HSE06": {"net_spin_moment_mu_B": 1, "atoms": [{"atom": "H270", "bonds_angstrom": {}, "iao_charge": 0.02}], "largest_move_of_a_host_atom_angstrom": {"within 5 Å": 0.06, "beyond": 0.04}, "hirshfeld_spins": {"H270": 0.8}, "hyperfine_couplings_MHz": [{"atom": "H270", "isotope": "H-1", "isotropic": 1458.8, "principal_values": [1458.2, 1458.5, 1459.8]}, {"atom": "O230", "isotope": "O-17", "isotropic": -14.0, "principal_values": [-19.9, -11.2, -11.0]}, {"atom": "O218", "isotope": "O-17", "isotropic": -9.7, "principal_values": [-15.3, -7.0, -6.9]}, {"atom": "Si195", "isotope": "Si-29", "isotropic": 2.1, "principal_values": [1.1, 2.6, 2.7]}], "localised_orbitals": [{"eV": -0.36, "spin": "up", "filling": 1.0, "share_on_the_near_atoms": 0.73, "largest_shares": {"H270": 0.56}}], "included_correction_for_periodic_images_eV": 0.0, "near_atoms_angstrom": {"H270": [0.0, 0.0, 0.0], "O230": [-1.18, -1.13, 2.06], "O218": [0.37, 0.85, -2.48], "Si195": [0.22, -0.71, 2.69], "O206": [0.26, 0.88, 2.73], "O268": [1.62, -1.31, 2.08], "O205": [-0.65, 2.71, -1.04], "Si173": [1.95, 0.59, -2.32], "O226": [0.51, -2.79, -1.31], "O264": [2.23, -0.96, -2.0], "O267": [2.58, 1.44, -1.09], "Si188": [-0.69, 2.05, -2.5], "O233": [-1.74, -3.2, 0.31], "Si186": [-2.71, -0.71, 2.46], "O247": [-2.15, 1.47, -2.69], "Si198": [-0.88, -3.57, -0.99], "Si179": [1.83, -2.5, -2.23]}}, "change of HSE06's formation energy in a cell of twice the area, eV": 0.0}, {"charge": "−1", "formation_energy_eV": {"HSE06": 3.76, "HISS": 4.18, "r²SCAN": 3.1}, "in_HSE06": {"net_spin_moment_mu_B": 0, "atoms": [{"atom": "H270", "bonds_angstrom": {"Si186": 1.468}, "iao_charge": -0.19}, {"atom": "N4", "bonds_angstrom": {"Ga17": 1.835, "Ga21": 1.839, "Ga3": 1.857}, "bond_angles_degrees": [112.3, 114.6, 117.2], "iao_charge": -0.94, "iao_charge_in_the_clean_stack": -0.93}, {"atom": "Si186", "bonds_angstrom": {"H270": 1.468, "O223": 1.604, "O238": 1.614, "O230": 1.649}, "bond_angles_degrees": [99.5, 107.2, 107.8, 109.7, 114.5, 117.8], "iao_charge": 1.56, "iao_charge_in_the_clean_stack": 1.72}], "new_bonds_angstrom": {"Si186–H270": 1.47}, "broken_bonds_angstrom": {"N4–Si186": 3.43}, "largest_move_of_a_host_atom_angstrom": {"within 5 Å": 1.32, "beyond": 0.14}, "included_correction_for_periodic_images_eV": 0.04, "near_atoms_angstrom": {"O230": [-0.95, -0.89, 1.62], "H270": [-2.25, 0.6, 0.05], "O218": [0.36, 0.83, -2.41], "Si195": [0.29, -0.65, 2.58], "Si186": [-2.36, -0.08, 1.35], "O206": [0.4, 0.93, 2.75], "O268": [1.71, -1.27, 2.04], "O205": [-0.69, 2.73, -1.05], "Si173": [1.94, 0.57, -2.3], "O226": [0.54, -2.78, -1.28], "O267": [2.61, 1.42, -1.08], "O264": [2.26, -0.97, -2.01], "Si188": [-0.69, 2.04, -2.49], "O233": [-1.69, -3.18, 0.37], "O247": [-2.14, 1.46, -2.73], "Si198": [-0.85, -3.56, -0.93], "O238": [-3.36, -1.34, 1.22], "Si179": [1.85, -2.52, -2.2], "O223": [-2.82, 1.02, 2.42], "Ga21": [-1.63, -0.85, 5.09], "N4": [-3.18, -1.52, 4.36], "Ga3": [-3.19, -3.36, 4.13], "Ga17": [-4.76, -0.89, 5.02]}}, "change of HSE06's formation energy in a cell of twice the area, eV": 0.07, "higher_forms_without_the_electronic_search": {"r²SCAN": [{"eV_higher": 0.15, "net_spin_moment_mu_B": 0, "new_bonds_angstrom": {"Si195–H270": 1.47}, "broken_bonds_angstrom": {"N11–Si195": 3.13}}, {"eV_higher": 1.28, "net_spin_moment_mu_B": 0, "new_bonds_angstrom": {"Ga1–Si186": 2.53, "O223–H270": 0.96}, "broken_bonds_angstrom": {"Ga1–O223": 3.19, "N4–Si186": 3.04}}, {"eV_higher": 1.32, "net_spin_moment_mu_B": 0, "new_bonds_angstrom": {"Si198–H270": 1.47}}, {"eV_higher": 2.09, "net_spin_moment_mu_B": 0, "new_bonds_angstrom": {"Si173–H270": 1.52}}]}}], "agreement_of_the_functionals": {"formation_energies_of_one_sign": "3 of 3"}, "run_times": ["r²SCAN relaxation in our DFT code, 15 runs (269 to 270 atoms): 61 to 639 s each on 16 vCPUs (AMD EPYC, AMD EPYC 9755, Intel Xeon, Intel Xeon 6975P-C).", "search of the defect's forms with the learned potential PET-MAD, 2 runs (270 atoms): 335 to 453 s each on 16 vCPUs (AMD EPYC, Intel Xeon).", "r²SCAN single point with a search for lower states in our DFT code, 4 runs (269 to 270 atoms): 144 to 373 s each on 16 vCPUs (AMD EPYC, AMD EPYC 9755).", "r²SCAN rough single points on the proposed forms in our DFT code, 6 runs (270 atoms): 121 to 344 s each on 16 vCPUs (AMD EPYC, Intel Xeon, Intel Xeon Platinum 8488C).", "relaxations with a learned potential, and not DFT, 6 runs (270 atoms): 8 to 16 s each on one shared H100.", "r²SCAN relaxation in our DFT code, 9 runs (270 atoms): 13 to 21 s each on one H100.", "HSE06 relaxation in our DFT code (269 atoms): 459 s on 16 vCPUs (AMD EPYC).", "HSE06 single point with a search for lower states in our DFT code (269 atoms): 43 s on one H200.", "HSE06 relaxation in our DFT code, 6 runs (270 to 539 atoms): 18 to 112 s each on one H100.", "HSE06 single point with a search for lower states in our DFT code, 3 runs (270 atoms): 42 to 46 s each on one H100.", "HISS single point with a search for lower states in our DFT code, 3 runs (270 atoms): 59 to 60 s each on one H100.", "HISS single point with a search for lower states in our DFT code (269 atoms): 66 s on one H200.", "TASK single point with a search for lower states in our DFT code, 2 runs (270 atoms): 13 to 16 s each on one H100.", "TASK single point with a search for lower states in our DFT code, 2 runs (269 to 270 atoms): 142 to 304 s each on 16 vCPUs (AMD EPYC, AMD EPYC 9755).", "HSE06 relaxation in our DFT code (538 atoms): 42 s on one H200."]}